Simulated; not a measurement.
{"formula": "MoMn2GeN", "space_group": "P4/mmm", "property": "plasma frequency and Fermi velocity", "method": {"name": "r²SCAN", "program": "The DFT code and BoltzTraP2 26.3.1", "known_error": "In our tests on 28 metals, its plasma frequencies missed the measured ones by 13% in the median and were mostly too high, most of all in the magnets Fe and FeSn, at 1.7 and 2.6 times the measured."}, "notes": ["BoltzTraP2 interpolated the bands from 1014 irreducible k-points. The sums over the Fermi surface are at 300 K, without spin–orbit coupling. The plasma frequency is Drude's, unscreened. All electrons are taken to have one mean free path λ, which isn't calculated. Correlations that make electrons heavier are left out.", "These are the figures of the magnetic order that is given, and can change much with that order.", "The remaining notes are on the crystal's structure and ground state.", "r²SCAN can give a metal moments that are too large, or that the real one lacks, and can choose the wrong order."], "caution": "The crystal's structure or ground state is in some doubt; see the notes after the results.", "values": {"plasma_frequency_eV": 4.18, "rms_fermi_velocity_1e5_m_per_s": 3.89, "resistivity_times_mean_free_path_1e-16_ohm_m2": 11.8, "lowest_plasma_frequency_eV": 4.1, "highest_plasma_frequency_eV": 4.32, "resistivity_times_mean_free_path_along_best_axis_1e-16_ohm_m2": 11.2, "resistivity_times_mean_free_path_along_worst_axis_1e-16_ohm_m2": 12.1}, "structure": {"cell": {"a": 3.929, "c": 4.097}, "sites": [["Mo", "1a", 0, 0, 0], ["Mn", "2e", 0, 0.5, 0.5], ["Ge", "1c", 0.5, 0.5, 0], ["N", "1b", 0, 0, 0.5]], "relaxed_in": "r²SCAN", "starting_structure": "a calculated one from the Alexandria database"}, "ground_state": {"method": "r²SCAN", "program": "dft", "energy_above_hull_meV_per_atom": 114, "magnetic_order": "antiferromagnetic", "kind_of_order_is_decided_in_this_method": false}, "notes_on_the_results": {"notes": ["The plasma frequency is 4.10 eV in the ab plane and 4.32 along c, with a root mean square of 4.18. On their own k-mesh, these sums have 0.56 states per eV and atom at the Fermi level.", "The resistivity times λ is 12.1 × 10⁻¹⁶ Ω m² in the ab plane and 11.2 along c, with a harmonic mean of 11.8.", "The remaining notes are on the crystal's structure and ground state.", "The magnetic order is undecided, since the lowest states are too close to rank with confidence."]}, "run_times": {"this_property": ["r²SCAN single point with band energies, 8 runs (10 atoms, 648 k-points, spin-polarised): from 37 s (bands at 507 k-points) to 81 s (bands at 400 k-points) on 16 vCPUs (Intel Xeon), summing to 6.4 min.", "BoltzTraP2, band interpolation and Boltzmann transport, 4 runs (10 atoms, 12 bands): from 4 s (72 irreducible k-points) to 11 s (1,014 irreducible k-points) on 4 vCPUs (AMD EPYC), summing to 26 s.", "Together these used 1.7 vCPU-hours."]}}